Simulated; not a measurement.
{"formula": "Zn2Sn2AsP3", "space_group": "C2", "property": "point defect", "of": {"defect": "Al on Zn's site"}, "method": {"name": "r²SCAN supercell at one k-point, searched from several starting structures in PBEsol, corrected for its size, and set against HSE06's band edges", "program": "VASP 6.6.1, with our DFT code for the band edges and the permittivity, and pydefect 0.10.1 for the correction"}, "notes": ["Charges from +1 to −1 were calculated, in a supercell of 48 atoms whose images lie 10.7 Å apart. There, at one mean-value k-point, away from Γ, VASP relaxed nine defect structures with PBEsol, and then, with r²SCAN, the best at each charge that the defect held. A relaxation stops, often at its first step in the second functional, once it is predicted to gain under 4 meV more in the first or 8 meV in the second, and that gain is counted. One that runs out of steps may have up to 50 meV left. The size correction (after Kumagai and Oba) uses a static permittivity of 13.2 to 13.7 by axis.", "Only the nearest neighbours are listed, so longer bonds may be left out."], "structure": {"cell": {"a": 12.781, "b": 5.695, "c": 5.71, "beta": 116.55}, "sites": [["Zn", "4c", 0.1293, 0, 0.8695], ["Sn", "4c", 0.1256, 0.512, 0.379], ["As", "2a", 0, 0.229, 0], ["P", "2b", 0, 0.7797, 0.5], ["P", "4c", 0.2501, 0.2582, 0.7693]], "relaxed_in": "r²SCAN", "starting_structure": "a calculated one from the Open Quantum Materials Database"}, "values": {"host_band_gap_eV": 1.39, "stable_charges": [1, 0], "transition_levels": [{"charges": "+1/0", "above_valence_band_eV": 1.39, "below_conduction_band_eV": 0.01, "kind": "shallow donor"}], "formation_energy_with_fermi_level_at_valence_band_top_eV": {"+1": -0.44, "0": 0.95, "-1": 3.11}, "formation_energy_with_fermi_level_in_mid_gap_eV": 0.26, "growth_for_these_energies": {"favours_the_defect": "most", "chemical_potentials_from_elements_at_0_K_eV": {"Al": -1.31, "Zn": -0.74}, "in_equilibrium_with": ["solid ZnSnAs₂ from the Materials Project", "solid ZnSnP₂ from the Materials Project", "solid AlP from the Materials Project", "solid SnAs (structure by analogy)"]}}, "ground_state": {"method": "r²SCAN", "program": "our DFT code", "energy_above_hull_meV_per_atom": 3, "magnetic_order": "none"}, "notes_on_the_results": {"notes": ["Aligned by the mean electrostatic potential, HSE06's valence-band top lies 0.24 eV below r²SCAN's, and its conduction-band bottom 0.16 eV above r²SCAN's, whose gap is 0.99 eV with the supercell's settings. These values leave out spin–orbit coupling, which narrows the ground state's gap by 0.04 eV. Unless it is said below, a deep level stays put while those edges move, so its depth changes by that edge's shift.", "The level (+1/0) is shallow: no deeper state of its electron was found by a search that began in PBEsol, and a hydrogen-like model with a calculated band mass of 0.1 free-electron masses binds it by under 0.01 eV. No negative state was found to be stable in the gap (though the crossing (+1/−1) lies only 0.38 eV inside the conduction band).", "At a charge of +1, it has 3 P at 2.39 Å and 1 As at 2.46 Å, where Zn had 3 P at 2.38 Å and 1 As at 2.47 Å.", "At a charge of −1 it or the atoms near it can rearrange, but the best such structure that was found misses being stable by 0.77 eV where it comes nearest: it has 3 P at 2.39 Å and 1 As at 2.57 Å, where Zn had 3 P at 2.38 Å and 1 As at 2.47 Å, and lies 0.3 Å off the site, and one Sn atom has moved 0.8 Å towards the defect's site.", "These energies put the crystal 3 meV per atom above its competing phases of other formulas, which is within the functional's error, so it is taken as level with them, which narrows the chemical potentials' range or fixes them.", "At a charge of −1 the extra electrons spread widely from each of the search's usual starting structures that settled in PBEsol, whose conduction band lies too low. So three distorted starting structures were relaxed again at a k-point where that band lies 0.06 eV higher. The lowest structure that kept those electrons localised was relaxed in r²SCAN at the usual k-point, and kept them there too.", "With the Fermi level less than 0.44 eV above the valence-band top its energy is below zero, so it would form until it had pushed the Fermi level back.", "The remaining notes are on the crystal's structure and ground state.", "At its size, the gap in r²SCAN is typically 20 to 40% too narrow, by our tests, and can be under half the real one."], "on_the_method": {"known_error": "Twenty donors' levels were 0.15 eV from measured ones on average, but the seven deeper than 0.1 eV were 0.4 off and the worst 1.4; formation energies were 0.5 eV off for Schottky and Frenkel pairs, nearly all in halides, and a like calculation of neutral oxygen vacancies was 0.8 eV off."}}, "run_times": {"this_property": ["Our DFT code, r²SCAN single point (8 atoms, 48 k-points): 13 s on 4 vCPUs (Intel Xeon Platinum 8488C).", "Our DFT code, HSE06 single point with band energies (8 atoms, 75 k-points, bands at 3 k-points): 86 s on 16 vCPUs (Intel Xeon).", "Our DFT code, r²SCAN single point with band energies (8 atoms, 5×5×5 k-mesh, bands at 4 k-points): 14 s on 4 vCPUs (Intel Xeon).", "Our DFT code, r²SCAN DFPT Γ-point phonons, permittivity and Born charges with their ground state (8 atoms, 128 k-points, 9×9×9 k-mesh for the density and further k-points of its own for the field's response): 2.2 min on 16 vCPUs (AMD EPYC).", "pydefect, finite-size charge corrections, 9 runs: 2 to 3 s each on 4 vCPUs (AMD EPYC), summing to 24 s.", "Its runs, timed or not, include those on the perfect crystal, and any on an element, but not those behind its hull of competing phases."]}}